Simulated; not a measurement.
{"formula": "WFePt2", "space_group": "Pmmm", "property": "electric field gradients and quadrupole couplings", "method": {"name": "r²SCAN", "program": "dft", "known_error": "These runs use the DFT code's usual PAW data, as the ground state did."}, "notes": ["The gradients are for atoms at rest. Vzz is the tensor's principal value of largest size.", "Spin–orbit coupling is left out, which can move the gradients at and beside W and Pt. In our tests it moved some heavy elements' by next to nothing, and Bi's in Bi₂Se₃ by over half.", "We haven't compared a gradient at W and Pt with measurement, so the known error doesn't cover it.", "The gradients are those of the magnetic state, whose order, uneven filling of the orbitals or slight distortion can give a site a gradient or an asymmetry that the structure's symmetry forbids. Where it makes a site's atoms differ, the largest is given.", "The remaining notes are on the crystal's structure and ground state.", "r²SCAN puts the magnetic metals Cr, Fe and Co too low in energy beside many of their compounds, so one that has been made can seem unstable, most of all where that element is among its competing phases.", "r²SCAN can give a metal moments that are too large, or that the real one lacks, and can choose the wrong order."], "caution": "Some of these results are doubtful; see the notes after them.", "values": {"sites": {"W": {"Vzz_1e21_V_per_m2": -5.94, "asymmetry": 0.09}, "Fe": {"Vzz_1e21_V_per_m2": -6.3, "asymmetry": 0.69}, "Pt": {"Vzz_1e21_V_per_m2": -1.72, "asymmetry": 0.78, "Vzz_axis": "along a (towards a neighbouring Pt)"}}}, "structure": {"cell": {"a": 2.736, "b": 3.949, "c": 5.399}, "sites": [["W", "1a", 0, 0, 0], ["Fe", "1c", 0, 0, 0.5], ["Pt", "2t", 0.5, 0.5, 0.251]], "relaxed_in": "r²SCAN", "starting_structure": "a calculated one from the Alexandria database"}, "ground_state": {"method": "r²SCAN", "program": "dft", "energy_above_hull_meV_per_atom": 60, "magnetic_order": "antiferromagnetic"}, "notes_on_the_results": {"notes": ["At Pt, a coarser mesh of k-points changes the gradient by 12%.", "By Löwdin's projections in the DFT code, Pt's d orbitals hold 8.89 electrons, and dxy + dx²−y² − (dxz + dyz)/2 − dz² is −0.05, with z along the axis of Vzz. These counts move charge from anions to cations, so they compare only between sites with like neighbours, and to about 0.03 electron. A positive imbalance makes Vzz more positive, but uneven p orbitals, which aren't counted, often outweigh it.", "The gradient at Pt is what is left of large parts that cancel.", "At W and Fe, a coarser mesh of k-points may change the gradient by up to a quarter, or by 0.04 × 10²¹ V/m² where it is small."]}, "run_times": {"this_property": ["r²SCAN single point with electric field gradients (8 atoms, 3,300 k-points, spin-polarised): 64 s on 16 vCPUs (Intel Xeon).", "r²SCAN single point with electric field gradients on a coarser k-mesh as a check (8 atoms, 1,536 k-points, spin-polarised): 45 s on 16 vCPUs (Intel Xeon).", "r²SCAN single point (8 atoms, 702 k-points, spin-polarised): 26 s on 16 vCPUs (Intel Xeon).", "Together these used 36 vCPU-minutes."]}}